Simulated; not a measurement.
{"material": "ScS", "space_group": "Fm-3m (225)", "method": "Plane-wave PAW DFT in our DFT code, on a perfect, fully ordered crystal, which may really be disordered, or stable only at another pressure or temperature. The main method, r²SCAN, relaxed it at 0 K within its space group, and searched its primitive cell for a lower electronic or magnetic state. Its Fermi surface is in r²SCAN, PBEsol, LAK (the meta-GGA of Lebeda, Aschebrock and Kümmel) and HSE06, all from that structure and any moments, with no further search. Spin–orbit coupling is left out unless it's named. The interpolated bands were cut into sheets at a row of energies, for a thermal mean at 295 K, and Chambers's formula was summed over the electrons' semiclassical orbits on them, without magnetic breakdown. Except in any section on phonons, the scattering isn't calculated. Every state is assumed to have either the same mean free path λ or the same relaxation time, whose size then cancels from the weak-field Hall coefficient.", "definitions": "The Hall tensor R is that of E = (R B) × J, and is negative for electrons. Its mean is a third of its trace. The Hall density is 1/|eR|, from that mean, and counts the carriers only for a single round pocket. ρλ is the resistivity times an equal path, and its mean is that of the mean conductivity. The Hall mobility is the size of the mean R over the mean resistivity, so in an anisotropic metal it mixes directions. It's left out where the anisotropy is extreme, or puts it above the mobility for every choice of axes. The ballistic conductance is per area of the named plane. x lies along a, y in the plane of a and b, and z at right angles to both.", "tests": "Our tests, as shares of a Hall tensor's largest component (or of 0.5e-10 m³/C, if that is more), for assumed scattering: in the main method, finer meshes and sheets moved about 4,000 metals' tensors at 0 K by a median 0.3%, about one in 100 by over 10%, and the worst by 56%. Our own sum over the triangles stands in for the orbits where the usual sheets failed, where ρλ differs over tenfold between directions, or where the tensors at 0 and 295 K lie very far apart. In PBEsol, VASP with BoltzTraP2 repeated 131 cells of up to 8 atoms within a median 2.5% for equal paths and 5% for equal times, though a tenth were over about 20% off, and the worst 73%. The finer settings moved the mean transverse magnetoresistance at 100 T nm by a median 0.3% of itself and up to 20%, where it's over 0.001%. HSE06's k-mesh is twice as coarse as the others', and neither it nor the phonons' meshes were tested.", "lab_check": "Our Hall coefficients missed their lab check, which was fixed beforehand for equal paths. In 15 nonmagnetic compounds at room temperature, two of them silicides and none an aluminide, the main method's differed from the measured ones by a median 59%, with one sign wrong, and 5 of 14 elements' signs were wrong too. For equal times the compounds' differed by 57%, with no sign wrong. With the phonons' own scattering they differed by 39%, with no sign wrong, in the 14 that gave a value. Most of the measurements are of films or were read off figures, and three doubtful ones were left out. Other studies of three of our worst misses, which we looked for only afterwards, differ from those used by up to tenfold and lie nearer to ours, so these figures may overstate our errors up to twofold.", "series": ["Crystals in Fm-3m with 1 S and 1 X in the primitive cell: Hall coefficients", "Crystals in Fm-3m with 1 Sc and 1 X in the primitive cell: Hall coefficients"], "with_the_phonons'_scattering": {"method": "The linearised Boltzmann equation was solved at 295 K, at each functional's own 0 K lattice and without spin–orbit coupling, with harmonic phonons and their couplings from density-functional perturbation theory. It leaves out thermal expansion, anharmonicity, defects and all other scattering. The mean free path is ρλ over the resistivity, averaged over three axes.", "doubts": ["Some of these results are doubtful; see the notes after them."], "by_method": {"r²SCAN": {"Hall_coefficient_1e-10_m3_C": -1.51, "resistivity_uohm_cm": 32.7, "mean_free_path_nm": 2.64, "Hall_mobility_cm2_V_s": 4.6, "cell_lengths_A": [5.209, 5.209, 5.209]}, "PBEsol": {"Hall_coefficient_1e-10_m3_C": -1.54, "resistivity_uohm_cm": 25.0, "mean_free_path_nm": 3.37, "Hall_mobility_cm2_V_s": 6.1, "cell_lengths_A": [5.147, 5.147, 5.147]}, "RPBE": {"Hall_coefficient_1e-10_m3_C": -1.4, "resistivity_uohm_cm": 48.9, "mean_free_path_nm": 1.8, "Hall_mobility_cm2_V_s": 2.9, "cell_lengths_A": [5.268, 5.268, 5.268]}}, "the_resistivity's_lab_check": "This method missed its lab check. At room temperature the main method differed from the measured phonon-limited resistivities of 10 compounds by a factor of 1.6 on average (7 too low). Studies of one compound can differ by 70%. It differed from 16 less certain values, most of which include defects' resistance, by a factor of 1.9 on average (15 too low).", "notes_on_the_results": {"doubts": ["In RPBE the program warned that its phonons hadn't converged with their meshes."]}}, "Hall_coefficient_at_295_K_for_assumed_scattering_1e-10_m3_C": {"r²SCAN": {"equal_mean_free_paths": -1.76, "equal_relaxation_times": -1.77}, "PBEsol": {"equal_mean_free_paths": -1.76, "equal_relaxation_times": -1.76}, "LAK": {"equal_mean_free_paths": -1.76, "equal_relaxation_times": -1.78}, "HSE06": {"equal_mean_free_paths": -1.79, "equal_relaxation_times": -1.78}}, "its_mean_for_equal_paths": {"sign": "All 4 methods with a value have it negative, though they share that assumption.", "range_across_methods_1e-10_m3_C": 0.03, "as_percent_of_their_mean_size": 1.7}, "from_that_mean": {"r²SCAN": {"sign": "as of electrons", "Hall_density_1e22_per_cm3": 3.55, "Hall_density_per_atom": 0.628, "Hall_mobility_for_each_nm_of_path_cm2_V_s": 2.04}, "PBEsol": {"sign": "as of electrons", "Hall_density_1e22_per_cm3": 3.54, "Hall_density_per_atom": 0.626, "Hall_mobility_for_each_nm_of_path_cm2_V_s": 2.04}, "LAK": {"sign": "as of electrons", "Hall_density_1e22_per_cm3": 3.55, "Hall_density_per_atom": 0.627, "Hall_mobility_for_each_nm_of_path_cm2_V_s": 2.04}, "HSE06": {"sign": "as of electrons", "Hall_density_1e22_per_cm3": 3.49, "Hall_density_per_atom": 0.617, "Hall_mobility_for_each_nm_of_path_cm2_V_s": 2.08}}, "by_band_in_r²SCAN_for_equal_paths": {"about": "The bands near the Fermi level, upwards in energy, but for those with next to no part. Two that a screw axis sticks together on a face of the zone count as one.", "bands": [{"percent_of_the_conductivity": 88.8, "part_of_the_mean_Hall_coefficient_1e-10_m3_C": -1.15}, {"percent_of_the_conductivity": 7.2, "part_of_the_mean_Hall_coefficient_1e-10_m3_C": -0.361}, {"percent_of_the_conductivity": 4.0, "part_of_the_mean_Hall_coefficient_1e-10_m3_C": -0.25}]}, "magnetoresistance": {"about": "The rise of the resistivity in a field, in % and to no finer than 0.001, for equal paths. It depends only on the field times the path. A mean is over fields and currents along x, y and z. These values have no lab check.", "transverse_mean": {"r²SCAN": {"100 T nm": 0.76, "1000 T nm": 11.0}, "PBEsol": {"100 T nm": 0.74, "1000 T nm": 11.0}, "LAK": {"100 T nm": 0.77, "1000 T nm": 11.0}, "HSE06": {"100 T nm": 0.73, "1000 T nm": 11.0}}, "longitudinal_mean": {"r²SCAN": {"100 T nm": 0.49, "1000 T nm": 3.8}, "PBEsol": {"100 T nm": 0.47, "1000 T nm": 3.7}, "LAK": {"100 T nm": 0.51, "1000 T nm": 4.0}, "HSE06": {"100 T nm": 0.45, "1000 T nm": 3.7}}}, "Fermi_surface": {"r²SCAN": {"rho_lambda_1e-16_ohm_m2": 8.63, "mean_speed_1e5_m_s": 7.91, "ballistic_conductance_1e15_S_m2": {"(001)": 0.801, "(110)": 0.881, "(111)": 0.915}}, "PBEsol": {"rho_lambda_1e-16_ohm_m2": 8.63, "mean_speed_1e5_m_s": 7.67, "ballistic_conductance_1e15_S_m2": {"(001)": 0.795, "(110)": 0.88, "(111)": 0.918}}, "LAK": {"rho_lambda_1e-16_ohm_m2": 8.62, "mean_speed_1e5_m_s": 7.93, "ballistic_conductance_1e15_S_m2": {"(001)": 0.806, "(110)": 0.881, "(111)": 0.914}}, "HSE06": {"rho_lambda_1e-16_ohm_m2": 8.61, "mean_speed_1e5_m_s": 9.33, "ballistic_conductance_1e15_S_m2": {"(001)": 0.808, "(110)": 0.883, "(111)": 0.914}}}, "at_0_K": {"Hall_coefficient_1e-10_m3_C": {"r²SCAN": {"equal_mean_free_paths": -1.75, "equal_relaxation_times": -1.77}}, "largest_change_of_a_component_with_finer_meshes_and_sheets_in_r²SCAN": {"equal_mean_free_paths": {"1e-10_m3_C": 0.003, "percent_of_the_largest_component": 0.2}, "equal_relaxation_times": {"1e-10_m3_C": 0.002, "percent_of_the_largest_component": 0.1}}}, "copper_calculated_likewise": {"Hall_coefficient_at_295_K_1e-10_m3_C": {"with_the_phonons'_scattering": {"r²SCAN": -0.399, "PBEsol": -0.389, "RPBE": -0.477}, "equal_mean_free_paths": {"r²SCAN": -0.357, "PBEsol": -0.358, "LAK": -0.35, "HSE06": -0.375}, "equal_relaxation_times": {"r²SCAN": -0.452, "PBEsol": -0.453, "LAK": -0.444, "HSE06": -0.472}}, "transverse_magnetoresistance_at_100_T_nm_percent": {"r²SCAN": 0.027, "PBEsol": 0.027, "LAK": 0.027, "HSE06": 0.028}}, "structure_in_r²SCAN": {"conventional_cell": {"lengths_A": [5.209, 5.209, 5.209], "angles_deg": [90.0, 90.0, 90.0]}, "primitive_vectors_A": [[0.0, 2.6045, 2.6045], [2.6045, 0.0, 2.6045], [2.6045, 2.6045, 0.0]], "fractional_sites": [["Sc", 0.0, 0.0, 0.0], ["S", 0.5, 0.5, 0.5]]}, "run_times": ["r²SCAN relaxation of the crystal, with a search for lower electronic states, in our DFT code (2 atoms): 12 s on 32 vCPUs (AMD EPYC).", "r²SCAN Fermi sheets at 295 K, with their orbits in a magnetic field, in our DFT code (2 atoms): 171 s on 16 vCPUs (Intel Xeon).", "r²SCAN Fermi sheets at 0 K, with their orbits in a magnetic field, in our DFT code, 2 runs (2 atoms): 7 to 15 s each on 16 vCPUs (AMD EPYC, AMD EPYC 9R45).", "PBEsol Fermi sheets at 295 K, with their orbits in a magnetic field, in our DFT code (2 atoms): 110 s on 16 vCPUs (AMD EPYC).", "LAK Fermi sheets at 295 K, with their orbits in a magnetic field, in our DFT code (2 atoms): 268 s on 16 vCPUs (AMD EPYC 9755).", "HSE06 Fermi sheets at 295 K, with their orbits in a magnetic field, in our DFT code (2 atoms): 160 s on 16 vCPUs (AMD EPYC 9755).", "r²SCAN phonons and their Hall coefficient, in our DFT code (2 atoms): 101 s on 32 vCPUs (AMD EPYC).", "PBEsol relaxation of the crystal, with a search for lower electronic states, in our DFT code (2 atoms): 20 s on 32 vCPUs (Intel Xeon).", "PBEsol phonons and their Hall coefficient, in our DFT code (2 atoms): 99 s on 32 vCPUs (Intel Xeon).", "RPBE relaxation of the crystal, with a search for lower electronic states, in our DFT code (2 atoms): 17 s on 32 vCPUs (Intel Xeon).", "RPBE phonons and their Hall coefficient, in our DFT code (2 atoms): 731 s on 32 vCPUs (AMD EPYC 9755)."]}